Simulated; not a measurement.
{"formula": "BiFeO3", "space_group": "Pm", "property": "magnetocrystalline anisotropy and orbital moments", "method": {"name": "r²SCAN with spin–orbit coupling, in the projected form, by second variation", "program": "dft", "known_error": "On insulators with first-row d³ or high-spin d⁵ ions in our tests, it missed the measured anisotropy by up to 0.35 meV per magnetic atom. On eight of those in the DFT code, second variation missed by up to 0.13 meV, which was half of that crystal's measured value, and gave the wrong sign for one with a tiny anisotropy. r²SCAN has no unique form for spins that can tilt. On 60 random magnets with small cells, in the DFT code but with older PAW data and coarser k-meshes, the spin–orbit part in its multicollinear form, which we trust less, differed from the projected form's by a median of 21%, and had the other sign for 6. In the projected form, second variation came within 10% of self-consistent runs for 56 of the 58 of those that had both."}, "notes": ["With so heavy an element, second variation can be a third off a self-consistent result.", "The anisotropy is for 0 K, and includes the dipolar energy. We haven't tested the orbital moments against measurements.", "An element's sites are numbered as they come in the structure.", "The remaining notes are on the crystal's structure and ground state.", "In our tests on oxides, the gap in r²SCAN with a U missed measured ones by 0.5 eV on average, and was about as often too wide as too narrow.", "With spin–orbit coupling a gap in r²SCAN+U is usually too narrow, so it needn't be nearer the real one than the gap without.", "r²SCAN+U can choose the wrong magnetic order, or give one to a crystal that really has none."], "caution": "Some of these results are doubtful; see the notes after them.", "structure": {"cell": {"a": 3.835, "b": 3.688, "c": 4.805, "beta": 93.86}, "sites": [["Bi", "1a", 0, 0, 0], ["Fe", "1b", 0.4257, 0.5, 0.5738], ["O", "1a", 0.4217, 0, 0.7187], ["O", "1b", 0.3695, 0.5, 0.1885], ["O", "1b", 0.9283, 0.5, 0.7025]], "relaxed_in": "r²SCAN+U (U = 2.5 eV on Fe)", "starting_structure": "a calculated one from the Alexandria database"}, "values": {"anisotropy_constant_MJ_per_m3": 0.08, "anisotropy_energy_meV_per_magnetic_atom": 0.034, "easy_axis": "[1 0 −0.05]", "hard_axis": "[0.16 0 1]", "direction_is_clear_of_the_known_error": false, "orbital_moments_μB": {"spins along [1 0 −0.05]": {"Fe": 0.02}, "spins along b": {"Fe": 0.019}}}, "ground_state": {"method": "r²SCAN+U", "program": "dft", "energy_above_hull_meV_per_atom": 9, "magnetic_order": "antiferromagnetic"}, "notes_on_the_results": {"notes": ["In the calculated order, spins are opposed in all of the Fe–Fe pairs at 3.69 Å and in all at 3.84 Å. The real crystal's pattern can be another.", "Spin–orbit coupling is added to the collinear state by second variation. In r²SCAN the spin moments within atomic spheres are Fe ±3.64, O2 ±0.22 μB. This calculation leaves out the U, so its moments and gap differ from the ground state's. Without spin–orbit coupling, and on a rough k-mesh, the gap is about 1.9 eV.", "The easiest direction comes out as [1 0 −0.05]. Spins along b cost 0.034 meV per magnetic atom more, and along [0.16 0 1], the hardest, 0.524. The barrier between the first two is K = 0.080 MJ/m³, to within about 0.008 from the k-points and their smearing. K is less than semilocal functionals usually miss by in an insulator, so which direction is easier isn't settled.", "In meV per magnetic atom, the energy along b less that along [1 0 −0.05] is made of +0.0276 from spin–orbit coupling in second variation and +0.0061 from the dipolar fields between the atoms (without a sample's shape). Half the change in each element's spin–orbit energy is Bi +0.0093, Fe +0.0167, O +0.0018. That splits what two elements cause together equally between them, and would add up to the first part if second order were exact.", "Orbital moments are means over a site's atoms, projected on orthogonalised (Löwdin) atomic orbitals, in second variation, and positive where parallel to the atom's spin.", "The dipolar part is summed over the spin density of the run without spin–orbit coupling. It leaves out each atom's field on itself, taking an atom to be all the points that lie nearest to it. With touching spheres as the atoms, it would be +0.0074 meV per magnetic atom, in place of +0.0061.", "In its projected form, r²SCAN sees the spin density only along the direction that is being tested, so a tilt of the spins away from that direction has no exchange field.", "The finest k-mesh has 600 points, with a smearing of 0.05 eV. The directions are compared by their free energies at that smearing. The PAW data and the cutoff, of 594 eV, are the defaults of the DFT code.", "The remaining notes are on the crystal's structure and ground state.", "Another structure of this formula, a measured one (COD 2102909) in space group R3c, lies 5 meV per atom below the crystal."]}, "run_times": {"this_property": ["r²SCAN single point (10 atoms, 75 k-points, spin-polarised): 15 s on 4 vCPUs (Intel Xeon).", "NumPy and SciPy, dipolar sum over the spin density: 6 s on 4 vCPUs (Intel Xeon).", "r²SCAN single point with force-theorem magnetic anisotropy, continued from the converged state (10 atoms, 75 k-points, 600-point k-mesh for the non-self-consistent bands, spin-polarised): 3.1 min on 4 vCPUs (Intel Xeon).", "Together these used 14 vCPU-minutes."]}}